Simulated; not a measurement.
{"series": "Capture at the levels of Zn_Al–v_N in wurtzite AlN", "what_changes": "the charge", "about": "These values are gathered from the members' own records, and the series may have further members that aren't given here. A pair of members is compared in the methods that have both. The methods disagree on it if two put it in opposite orders, each by more than any stated margin, and it's otherwise too close to tell if one is within that margin. Signs are counted likewise. A percentage is null where the mean size is within the margin. Agreement between methods doesn't show that they're right.", "quantities": [{"quantity": "the level above the valence band, in eV", "methods_and_checks": ["DFT, in supercells of 120 to 224 sites, with the screened hybrid HSE06, r²SCAN with 1/ε∞ of exact exchange (DD-r²SCAN), the middle-range hybrid HISS and plain r²SCAN. Each has its own band edges and its own curves, along the line between the two charges' minima. A small v is a vacancy. HSE06's levels passed their lab check, missing 55 measured ones, mostly in Si, Ge and GaN, by 0.13 eV on average (10% of the gap), while HISS's and r²SCAN's failed it. HSE06's differences within a host missed by 0.14 eV, nearly their own mean size, its only three in oxides were about 0.4 eV too shallow, and no gate oxide or silicon nitride was checked."], "members": [{"member": "(+2/+1)", "HSE06": 1.39, "DD-r²SCAN": 1.85, "HISS": 1.9, "r²SCAN": 0.73}, {"member": "(+1/0)", "HSE06": 1.46, "DD-r²SCAN": 2.05, "HISS": 2.02, "r²SCAN": 0.96}, {"member": "(0/-1)", "HSE06": 4.87, "DD-r²SCAN": 5.38, "HISS": 5.47, "r²SCAN": 4.23}, {"member": "(-1/-2)", "note": "Its own record has further notes. It's outside the gap in r²SCAN.", "HSE06": 5.42, "DD-r²SCAN": 6.1, "HISS": 6.08, "r²SCAN": 4.92}], "agreement": {"margin": 0.03, "all methods": {"on_each_member's_sign": {"agree": 4, "disagree": 0}, "on_each_pair's_order": {"agree": 6, "disagree": 0}}, "DD-r²SCAN against HSE06": {"on_each_member's_sign": {"agree": 4, "disagree": 0}, "on_each_pair's_order": {"agree": 6, "disagree": 0}, "mean_difference": 0.56, "mean_absolute_difference_as_percent_of_the_mean_size": 17.0, "mean_absolute_difference_in_changes_between_members_as_percent_of_their_mean_size": 4.8}, "HISS against HSE06": {"on_each_member's_sign": {"agree": 4, "disagree": 0}, "on_each_pair's_order": {"agree": 6, "disagree": 0}, "mean_difference": 0.583, "mean_absolute_difference_as_percent_of_the_mean_size": 17.7, "mean_absolute_difference_in_changes_between_members_as_percent_of_their_mean_size": 3.2}, "r²SCAN against HSE06": {"on_each_member's_sign": {"agree": 4, "disagree": 0}, "on_each_pair's_order": {"agree": 6, "disagree": 0}, "mean_difference": -0.575, "mean_absolute_difference_as_percent_of_the_mean_size": 17.5, "mean_absolute_difference_in_changes_between_members_as_percent_of_their_mean_size": 4.0}}}, {"quantity": "the mean of the two charges' relaxation energies, in eV", "methods_and_checks": ["DFT, in supercells of 120 to 224 sites, with the screened hybrid HSE06, r²SCAN with 1/ε∞ of exact exchange (DD-r²SCAN), the middle-range hybrid HISS and plain r²SCAN. Each has its own band edges and its own curves, along the line between the two charges' minima. A small v is a vacancy. These missed their lab check: 20 in HSE06, mostly in GaN, were too large by 0.17 eV on average (53% of their mean), as an offset and not a factor, though changes within a host were good to 28%."], "members": [{"member": "(+2/+1)", "HSE06": 1.18, "DD-r²SCAN": 1.22, "HISS": 1.27, "r²SCAN": 1.12}, {"member": "(+1/0)", "HSE06": 1.11, "DD-r²SCAN": 1.16, "HISS": 1.21, "r²SCAN": 1.04}, {"member": "(0/-1)", "HSE06": 0.85, "DD-r²SCAN": 0.91, "HISS": 0.94, "r²SCAN": 0.85}, {"member": "(-1/-2)", "note": "Its own record has further notes.", "HSE06": 0.77, "DD-r²SCAN": 0.82, "HISS": 0.84, "r²SCAN": 0.76}], "agreement": {"margin": 0.03, "all methods": {"on_each_member's_sign": {"agree": 4, "disagree": 0}, "on_each_pair's_order": {"agree": 6, "disagree": 0}}, "DD-r²SCAN against HSE06": {"on_each_member's_sign": {"agree": 4, "disagree": 0}, "on_each_pair's_order": {"agree": 6, "disagree": 0}, "mean_difference": 0.05, "mean_absolute_difference_as_percent_of_the_mean_size": 5.1, "mean_absolute_difference_in_changes_between_members_as_percent_of_their_mean_size": 4.0}, "HISS against HSE06": {"on_each_member's_sign": {"agree": 4, "disagree": 0}, "on_each_pair's_order": {"agree": 6, "disagree": 0}, "mean_difference": 0.0875, "mean_absolute_difference_as_percent_of_the_mean_size": 9.0, "mean_absolute_difference_in_changes_between_members_as_percent_of_their_mean_size": 6.0}, "r²SCAN against HSE06": {"on_each_member's_sign": {"agree": 4, "disagree": 0}, "on_each_pair's_order": {"agree": 6, "disagree": 0}, "mean_difference": -0.035, "mean_absolute_difference_as_percent_of_the_mean_size": 3.6, "mean_absolute_difference_in_changes_between_members_as_percent_of_their_mean_size": 17.4}}}, {"quantity": "the classical barrier to capturing an electron, in eV, where the level is in the gap and the curves give one under 2.5", "methods_and_checks": ["DFT, in supercells of 120 to 224 sites, with the screened hybrid HSE06, r²SCAN with 1/ε∞ of exact exchange (DD-r²SCAN), the middle-range hybrid HISS and plain r²SCAN. Each has its own band edges and its own curves, along the line between the two charges' minima. A small v is a vacancy. These missed their lab check: half of 16 in HSE06 were 0.12 to 2.3 eV where the measured activation energy is under 0.09, so a high one doesn't show that the real capture is slow."], "members": [{"member": "(+2/+1)", "note": "HSE06's is over 2.5."}, {"member": "(+1/0)"}, {"member": "(0/-1)", "note": "DD-r²SCAN's and HISS's rest on an extended curve.", "HSE06": 0.0, "DD-r²SCAN": 0.05, "HISS": 0.02, "r²SCAN": 0.01}, {"member": "(-1/-2)", "note": "Its own record has further notes.", "DD-r²SCAN": 0.02, "HISS": 0.03}]}, {"quantity": "the classical barrier to capturing a hole, in eV, where the level is in the gap and the curves give one under 2.5", "methods_and_checks": ["DFT, in supercells of 120 to 224 sites, with the screened hybrid HSE06, r²SCAN with 1/ε∞ of exact exchange (DD-r²SCAN), the middle-range hybrid HISS and plain r²SCAN. Each has its own band edges and its own curves, along the line between the two charges' minima. A small v is a vacancy. These missed their lab check: half of 16 in HSE06 were 0.12 to 2.3 eV where the measured activation energy is under 0.09, so a high one doesn't show that the real capture is slow."], "members": [{"member": "(+2/+1)", "HSE06": 0.02, "r²SCAN": 0.03}, {"member": "(+1/0)", "note": "DD-r²SCAN's rests on an extended curve.", "HSE06": 0.06, "r²SCAN": 0.0}, {"member": "(0/-1)", "note": "HSE06's is over 2.5."}, {"member": "(-1/-2)", "note": "Its own record has further notes. HSE06's is over 2.5."}]}]}